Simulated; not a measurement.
{"material": "amorphous Sc₀.₆Ti₀.₄O₁.₇ on monolayer MoS₂", "family": "amorphous insulators on monolayer channels", "design": {"channel": "MoS2", "host": "Sc", "guest": "Ti", "share": 0.4, "nitrogen": 0}, "what": "one periodic stack of amorphous Sc₀.₆Ti₀.₄O₁.₇ and monolayer MoS₂, with two interfaces", "formula": "Mo12Sc26Ti17H8O77S24", "method": "A stack is periodic, with one perfect trigonal prismatic sheet of 12 formula units between the two faces of a film of the insulator. The film was melted and quenched alone by the learned potential PET-MAD, with every mass set to 25 u, and four hydrogens on each face, which extra anions balance (two H₂O in an oxide). Restraints kept it within 21 Å, the anions apart, and each hydrogen on an anion near its face. That potential, with D3's dispersion, laid the sheet on the film and set the stack's height. Then r²SCAN+rVV10 relaxed its atoms for up to about eight steps at Γ, and r²SCAN at one other k-point lined up the sheet and the film's middle by the potentials at their atoms. The insulator's edges are medians over 6 cells of the glass alone, which PET-MAD quenched and r²SCAN relaxed. They are from PBE0 with 1/ε∞ of exact exchange, in one snapshot of PET-MAD's zero-point and 300 K vibrations. The sheet is cut from the 2H crystal, as r²SCAN+rVV10 relaxes that. Its edges are the free sheet's in HSE06, each moved as spin–orbit coupling moves r²SCAN's. The code is our DFT code, but for the crystal, the spin–orbit shifts and the glass's ε∞, which are VASP's.", "check_against_measurements": {"summary": "This method failed its check, against 20 barriers for holes by photoemission on MoS₂ and WS₂ of one or more layers. A change of insulator was 1.31 eV off (root mean square), where 0.5 was allowed and predicting no change gives 1.28. The values were 1.0 eV off, and the worst, one each of TiO₂ and ZnO, 2.5 eV. Three changes of channel on silica were 0.95 eV off, against 0.57. Six conduction edges by internal photoemission were from 0.4 eV too low to 1.4 eV too high. These figures are from before hydrogen was tethered to the anions in the melt. The channel's gap, which the barrier for electrons subtracts, is unchecked, as are the density, the permittivity and the bonds.", "properties": {}}, "caveats": ["The barriers rest on the dipoles of the film's faces, which the potential and the assumed amount of hydrogen set, and the standard errors leave that out. The potential feels no long-range field, and nothing keeps a film unpolarised. So a stack's barriers are for the film's middle, between faces whose own can differ by 2 eV. An insulator that is grown on a sheet may meet it quite differently, and its screening of the sheet's gap isn't included.", "A stack has a gap if r²SCAN gives it over 0.3 eV at its one k-point. The others are averaged in, and the mean is unsound if they are the majority.", "By our own rule, a cell is partly crystallised if its cations' strongest Bragg peak is over half a perfect crystal's. Glassy ones have 0.15 to 0.4 of it, and some lie between.", "The hybrid's gaps of these glasses can miss those of real films by about 2 eV either way. Silica's is 9.9 eV against a measured 8.9 (Afanas'ev and Stesmans, 2000).", "The quick quench leaves defects in some films, such as molecules of water, or silicon with under four anions."], "this_stack": {"electron_barrier_ev": 1.305, "hole_barrier_ev": 1.84, "r2scan_gap_at_one_k_point_ev": 2.077}, "mean_of_all_stacks": {"electron_barrier_ev": 1.557, "hole_barrier_ev": 1.588, "percent_with_a_gap": 100.0}, "partly_crystallised": false, "strongest_bragg_peak_of_the_cations": 0.3, "closest_pair_across_without_hydrogen": {"atoms": "S–O", "angstrom": 2.99}, "hydrogens_on_no_anion": 0, "oxygens_with_two_or_more_hydrogens": 1, "quench_ps": 14.4, "structure_from_learned_potential": {"lattice_angstrom": [[11.0, 0.0, 0.0], [-5.5, 9.526, 0.0], [0.0, 0.0, 21.859]], "sites_fractional": [["Mo", 0.1513, 0.6755, 0.0651], ["S", 0.8187, 0.3432, 0.9934], ["S", 0.818, 0.3429, 0.1335], ["Mo", 0.3182, 0.0089, 0.065], ["S", 0.9846, 0.6759, 0.9939], ["S", 0.9849, 0.6766, 0.1361], ["Mo", 0.1511, 0.1742, 0.0648], ["S", 0.8192, 0.8411, 0.9935], ["S", 0.8191, 0.8425, 0.1362], ["Mo", 0.3175, 0.508, 0.0651], ["S", 0.9837, 0.1751, 0.994], ["S", 0.9828, 0.173, 0.1352], ["Mo", 0.4846, 0.8417, 0.065], ["S", 0.152, 0.5096, 0.9938], ["S", 0.1514, 0.509, 0.136], ["Mo", 0.4841, 0.3418, 0.0645], ["S", 0.152, 0.0082, 0.9937], ["S", 0.1525, 0.0092, 0.1364], ["Mo", 0.6531, 0.6752, 0.0651], ["S", 0.3166, 0.342, 0.9935], ["S", 0.3174, 0.3418, 0.136], ["Mo", 0.817, 0.0068, 0.0642], ["S", 0.4872, 0.6751, 0.9952], ["S", 0.4849, 0.675, 0.1361], ["Mo", 0.6499, 0.1744, 0.0637], ["S", 0.3187, 0.8425, 0.9945], ["S", 0.3181, 0.8424, 0.1366], ["Mo", 0.8179, 0.5104, 0.0645], ["S", 0.4836, 0.175, 0.9928], ["S", 0.4849, 0.1757, 0.1355], ["Mo", 0.9858, 0.8425, 0.065], ["S", 0.6511, 0.5086, 0.9933], ["S", 0.651, 0.5088, 0.1359], ["Mo", 0.9857, 0.3421, 0.0645], ["S", 0.6502, 0.0078, 0.9932], ["S", 0.6507, 0.0078, 0.1351], ["Sc", 0.3801, 0.0829, 0.6403], ["Ti", 0.8289, 0.3473, 0.8045], ["Sc", 0.539, 0.4523, 0.587], ["O", 0.4083, 0.0206, 0.2864], ["Ti", 0.109, 0.8118, 0.7055], ["Sc", 0.6021, 0.4656, 0.3312], ["O", 0.7426, 0.1731, 0.2523], ["O", 0.8545, 0.091, 0.4648], ["O", 0.549, 0.2653, 0.4854], ["O", 0.7247, 0.1234, 0.599], ["O", 0.1165, 0.6966, 0.3546], ["O", 0.2318, 0.7908, 0.7554], ["O", 0.713, 0.8867, 0.5459], ["O", 0.186, 0.24, 0.756], ["O", 0.8672, 0.766, 0.5664], ["O", 0.2932, 0.6132, 0.3377], ["Ti", 0.716, 0.7776, 0.6151], ["O", 0.0378, 0.915, 0.7274], ["O", 0.5382, 0.279, 0.6207], ["Sc", 0.5471, 0.9196, 0.5776], ["O", 0.8213, 0.6539, 0.3263], ["Ti", 0.3743, 0.5823, 0.5295], ["O", 0.9666, 0.6346, 0.6834], ["Ti", 0.1696, 0.5652, 0.4053], ["Ti", 0.6671, 0.9638, 0.4178], ["O", 0.3656, 0.3875, 0.5255], ["O", 0.4573, 0.5276, 0.7631], ["O", 0.3116, 0.9415, 0.3973], ["Sc", 0.494, 0.1762, 0.807], ["O", 0.7044, 0.6062, 0.646], ["O", 0.362, 0.7466, 0.5564], ["O", 0.9963, 0.5012, 0.7884], ["O", 0.8564, 0.2375, 0.8559], ["O", 0.8375, 0.9326, 0.2958], ["Sc", 0.2814, 0.0878, 0.3335], ["O", 0.0483, 0.6693, 0.5689], ["Sc", 0.1002, 0.8152, 0.4266], ["O", 0.3792, 0.6988, 0.8718], ["Sc", 0.212, 0.6077, 0.806], ["Ti", 0.7458, 0.4561, 0.4515], ["O", 0.1546, 0.6698, 0.4699], ["Sc", 0.3363, 0.8357, 0.3288], ["Sc", 0.4843, 0.6565, 0.3698], ["Sc", 0.7562, 0.7257, 0.4833], ["O", 0.5181, 0.8624, 0.3614], ["Sc", 0.4168, 0.3349, 0.4405], ["O", 0.8878, 0.4271, 0.607], ["O", 0.0141, 0.222, 0.6368], ["O", 0.7257, 0.4902, 0.5457], ["O", 0.8346, 0.9521, 0.6492], ["O", 0.5074, 0.9696, 0.6708], ["Sc", 0.8773, 0.0805, 0.5673], ["O", 0.8867, 0.6368, 0.4508], ["O", 0.5702, 0.6216, 0.2921], ["Sc", 0.6912, 0.282, 0.5665], ["O", 0.0077, 0.4377, 0.3591], ["O", 0.3982, 0.3032, 0.847], ["O", 0.211, 0.8788, 0.6341], ["Ti", 0.0427, 0.0966, 0.4458], ["O", 0.0473, 0.124, 0.8642], ["O", 0.6525, 0.6254, 0.8497], ["Ti", 0.5689, 0.4552, 0.8174], ["O", 0.2357, 0.2016, 0.2821], ["O", 0.3719, 0.0762, 0.7343], ["O", 0.3655, 0.6088, 0.4508], ["O", 0.5524, 0.3555, 0.7465], ["Sc", 0.7319, 0.0957, 0.6972], ["O", 0.2431, 0.1675, 0.6455], ["Ti", 0.8703, 0.0812, 0.8385], ["O", 0.8728, 0.0781, 0.7552], ["O", 0.6932, 0.8027, 0.411], ["O", 0.3972, 0.4357, 0.3652], ["O", 0.4606, 0.7713, 0.7611], ["O", 0.388, 0.9772, 0.8453], ["O", 0.8235, 0.2991, 0.7216], ["O", 0.9296, 0.5089, 0.2523], ["Ti", 0.8623, 0.6108, 0.6049], ["O", 0.4804, 0.2451, 0.3638], ["Sc", 0.903, 0.2777, 0.4191], ["O", 0.7365, 0.1234, 0.3651], ["O", 0.1488, 0.7244, 0.8708], ["O", 0.387, 0.4543, 0.6472], ["Ti", 0.8852, 0.8389, 0.3475], ["O", 0.6287, 0.3573, 0.2606], ["Sc", 0.4227, 0.055, 0.4719], ["O", 0.0216, 0.1885, 0.3716], ["Sc", 0.3687, 0.3108, 0.7113], ["O", 0.608, 0.0829, 0.7749], ["O", 0.2082, 0.9272, 0.5026], ["O", 0.0938, 0.4071, 0.4582], ["Sc", 0.0345, 0.4911, 0.5304], ["O", 0.7195, 0.9216, 0.8611], ["O", 0.7586, 0.4027, 0.3716], ["Sc", 0.5982, 0.1833, 0.3112], ["O", 0.2209, 0.5491, 0.7115], ["Ti", 0.2271, 0.8115, 0.5548], ["Sc", 0.5647, 0.7411, 0.8343], ["O", 0.619, 0.5204, 0.4315], ["Ti", 0.4091, 0.6074, 0.7008], ["O", 0.0722, 0.1422, 0.5272], ["O", 0.4282, 0.0132, 0.5624], ["O", 0.5445, 0.7485, 0.6481], ["O", 0.0712, 0.911, 0.3405], ["O", 0.5644, 0.9841, 0.476], ["O", 0.5686, 0.6349, 0.5438], ["Sc", 0.2041, 0.3332, 0.3206], ["O", 0.1965, 0.4296, 0.8451], ["Sc", 0.1976, 0.2944, 0.5894], ["O", 0.9509, 0.9019, 0.4388], ["Ti", 0.209, 0.2793, 0.8379], ["O", 0.2283, 0.1558, 0.4227], ["O", 0.8336, 0.3535, 0.4888], ["Sc", 0.0007, 0.4633, 0.6875], ["O", 0.6823, 0.3655, 0.8392], ["Sc", 0.8815, 0.1299, 0.2949], ["Sc", 0.0303, 0.0852, 0.6989], ["Ti", 0.9329, 0.5519, 0.3255], ["O", 0.0499, 0.31, 0.2586], ["Ti", 0.4332, 0.9278, 0.7485], ["O", 0.1961, 0.4789, 0.5703], ["H", 0.6442, 0.6972, 0.2691], ["H", 0.0251, 0.383, 0.2537], ["H", 0.7215, 0.4084, 0.2419], ["H", 0.7706, 0.2309, 0.2159], ["H", 0.0605, 0.719, 0.8617], ["H", 0.223, 0.8233, 0.864], ["H", 0.3436, 0.6464, 0.9091], ["H", 0.4406, 0.9579, 0.8754]]}, "structure_after_r2scan": {"lattice_angstrom": [[11.0, 0.0, 0.0], [-5.5, 9.526, 0.0], [0.0, 0.0, 21.859]], "sites_fractional": [["Mo", 0.1096, 0.6572, 0.0654], ["S", 0.7767, 0.3239, 0.993], ["S", 0.777, 0.3255, 0.1339], ["Mo", 0.277, 0.9912, 0.0662], ["S", 0.9442, 0.6583, 0.9931], ["S", 0.9428, 0.6583, 0.1362], ["Mo", 0.1095, 0.1562, 0.0651], ["S", 0.7765, 0.823, 0.9937], ["S", 0.7773, 0.8241, 0.137], ["Mo", 0.2753, 0.4891, 0.0658], ["S", 0.9418, 0.1557, 0.9937], ["S", 0.9415, 0.1549, 0.1359], ["Mo", 0.4431, 0.8237, 0.0666], ["S", 0.1104, 0.4913, 0.9934], ["S", 0.1093, 0.4904, 0.1365], ["Mo", 0.4432, 0.3239, 0.0651], ["S", 0.1114, 0.9907, 0.9938], ["S", 0.1096, 0.9906, 0.1373], ["Mo", 0.6112, 0.6567, 0.0659], ["S", 0.2755, 0.3233, 0.9935], ["S", 0.276, 0.3228, 0.1368], ["Mo", 0.7749, 0.9891, 0.0648], ["S", 0.444, 0.6562, 0.9966], ["S", 0.4432, 0.6558, 0.1378], ["Mo", 0.6091, 0.1565, 0.0647], ["S", 0.2784, 0.8251, 0.9956], ["S", 0.2755, 0.8232, 0.138], ["Mo", 0.7767, 0.4919, 0.0642], ["S", 0.4425, 0.1568, 0.9935], ["S", 0.4443, 0.1584, 0.1371], ["Mo", 0.9439, 0.8246, 0.0649], ["S", 0.6092, 0.4904, 0.9933], ["S", 0.6104, 0.4904, 0.1366], ["Mo", 0.9438, 0.3238, 0.0646], ["S", 0.6076, 0.9887, 0.9935], ["S", 0.6094, 0.9904, 0.1368], ["Sc", 0.3889, 0.0871, 0.6393], ["Ti", 0.8428, 0.3625, 0.8044], ["Sc", 0.5519, 0.4592, 0.5891], ["O", 0.4212, 0.0215, 0.2876], ["Ti", 0.118, 0.8178, 0.7058], ["Sc", 0.6103, 0.4645, 0.3313], ["O", 0.7534, 0.1722, 0.2523], ["O", 0.8658, 0.09, 0.4644], ["O", 0.5619, 0.2682, 0.4854], ["O", 0.7357, 0.1294, 0.5998], ["O", 0.127, 0.6958, 0.3545], ["O", 0.246, 0.8031, 0.7548], ["O", 0.7211, 0.894, 0.5468], ["O", 0.1965, 0.2514, 0.755], ["O", 0.877, 0.7691, 0.5643], ["O", 0.303, 0.6099, 0.3383], ["Ti", 0.7305, 0.7855, 0.6135], ["O", 0.0505, 0.9238, 0.7284], ["O", 0.5474, 0.2831, 0.6204], ["Sc", 0.5576, 0.9263, 0.5792], ["O", 0.833, 0.6531, 0.3264], ["Ti", 0.3876, 0.5885, 0.5303], ["O", 0.9785, 0.6403, 0.6832], ["Ti", 0.1796, 0.5651, 0.4057], ["Ti", 0.6779, 0.9646, 0.4185], ["O", 0.3792, 0.3921, 0.5271], ["O", 0.4805, 0.553, 0.766], ["O", 0.3205, 0.941, 0.3971], ["Sc", 0.5084, 0.1897, 0.8072], ["O", 0.7186, 0.6138, 0.6457], ["O", 0.3738, 0.7526, 0.5561], ["O", 0.011, 0.5148, 0.7877], ["O", 0.8686, 0.2497, 0.8542], ["O", 0.8491, 0.9349, 0.2964], ["Sc", 0.2936, 0.089, 0.3336], ["O", 0.0591, 0.6732, 0.5687], ["Sc", 0.1092, 0.8138, 0.4266], ["O", 0.3984, 0.7125, 0.8673], ["Sc", 0.2241, 0.617, 0.806], ["Ti", 0.7546, 0.4535, 0.451], ["O", 0.1651, 0.6708, 0.4698], ["Sc", 0.3468, 0.8355, 0.3291], ["Sc", 0.4961, 0.658, 0.3709], ["Sc", 0.7657, 0.7208, 0.4822], ["O", 0.528, 0.8622, 0.3623], ["Sc", 0.4266, 0.3366, 0.4419], ["O", 0.8991, 0.4323, 0.6069], ["O", 0.0251, 0.2304, 0.6358], ["O", 0.7359, 0.4941, 0.5455], ["O", 0.8553, 0.9571, 0.6467], ["O", 0.5157, 0.982, 0.6708], ["Sc", 0.8891, 0.0861, 0.567], ["O", 0.8978, 0.6348, 0.4505], ["O", 0.5817, 0.623, 0.293], ["Sc", 0.7014, 0.2863, 0.5662], ["O", 0.0169, 0.437, 0.3599], ["O", 0.4078, 0.3133, 0.8441], ["O", 0.2193, 0.8835, 0.6343], ["Ti", 0.0536, 0.0967, 0.4454], ["O", 0.0566, 0.1336, 0.8636], ["O", 0.6707, 0.6376, 0.8512], ["Ti", 0.582, 0.4685, 0.8176], ["O", 0.2489, 0.2058, 0.2837], ["O", 0.3862, 0.099, 0.7338], ["O", 0.3744, 0.6088, 0.4513], ["O", 0.5705, 0.3742, 0.7457], ["Sc", 0.7412, 0.1104, 0.6983], ["O", 0.2495, 0.1694, 0.6455], ["Ti", 0.881, 0.0922, 0.8369], ["O", 0.8818, 0.0869, 0.7532], ["O", 0.701, 0.8015, 0.4124], ["O", 0.4088, 0.4368, 0.3662], ["O", 0.4783, 0.7886, 0.7578], ["O", 0.4001, 0.9862, 0.8431], ["O", 0.8365, 0.3128, 0.7218], ["O", 0.9384, 0.5038, 0.2521], ["Ti", 0.8732, 0.6146, 0.6044], ["O", 0.4912, 0.2448, 0.3652], ["Sc", 0.9139, 0.2775, 0.4201], ["O", 0.7487, 0.1245, 0.3653], ["O", 0.1589, 0.7334, 0.8703], ["O", 0.4, 0.4578, 0.6503], ["Ti", 0.8982, 0.8393, 0.3464], ["O", 0.6358, 0.355, 0.2611], ["Sc", 0.432, 0.0571, 0.4707], ["O", 0.0347, 0.1918, 0.3721], ["Sc", 0.3788, 0.3058, 0.7125], ["O", 0.6209, 0.0971, 0.7743], ["O", 0.2168, 0.9278, 0.5018], ["O", 0.1038, 0.4072, 0.4592], ["Sc", 0.0461, 0.4946, 0.5306], ["O", 0.7317, 0.9329, 0.8591], ["O", 0.7678, 0.402, 0.3712], ["Sc", 0.6105, 0.1833, 0.3122], ["O", 0.2354, 0.5598, 0.7123], ["Ti", 0.2381, 0.8161, 0.5552], ["Sc", 0.5826, 0.7502, 0.8287], ["O", 0.6293, 0.5204, 0.4314], ["Ti", 0.4232, 0.6154, 0.7003], ["O", 0.0838, 0.1465, 0.5268], ["O", 0.4372, 0.0172, 0.5617], ["O", 0.5566, 0.7552, 0.6469], ["O", 0.0834, 0.9105, 0.3394], ["O", 0.576, 0.9898, 0.4755], ["O", 0.5819, 0.6391, 0.5431], ["Sc", 0.2169, 0.3387, 0.3206], ["O", 0.2072, 0.439, 0.8441], ["Sc", 0.2093, 0.2986, 0.5892], ["O", 0.9616, 0.9011, 0.4371], ["Ti", 0.2182, 0.2877, 0.837], ["O", 0.2401, 0.1549, 0.4235], ["O", 0.8443, 0.3544, 0.4893], ["Sc", 0.0151, 0.4717, 0.6867], ["O", 0.6936, 0.376, 0.8395], ["Sc", 0.8938, 0.1324, 0.2953], ["Sc", 0.0411, 0.0923, 0.6978], ["Ti", 0.9433, 0.5504, 0.3251], ["O", 0.0611, 0.3111, 0.2584], ["Ti", 0.4446, 0.9371, 0.7494], ["O", 0.2097, 0.4849, 0.5709], ["H", 0.6556, 0.6988, 0.27], ["H", 0.0361, 0.3839, 0.2527], ["H", 0.7276, 0.4064, 0.2415], ["H", 0.783, 0.2361, 0.2179], ["H", 0.0706, 0.7278, 0.8607], ["H", 0.2329, 0.8325, 0.8642], ["H", 0.3752, 0.674, 0.9082], ["H", 0.4552, 0.9668, 0.8719]]}, "definitions": "The barrier for holes is the channel's valence edge less the insulator's, and that for electrons is the insulator's conduction edge less the channel's. By our own rule, the glass's valence edge passes over one filled level for every 20 anions, which in oxides usually puts it 0.2 to 0.7 eV under the highest, and with nitrogen can put it further. Its conduction edge passes over up to as many empty levels that are spread over fewer than ten atoms.", "run_times": ["r²SCAN and HSE06 on the channel in our DFT code, 2 runs (3 to 12 atoms): 8 to 30 s each on 16 vCPUs (AMD EPYC, Intel Xeon).", "melt, quench and vibrations of the glass with PET-MAD, 6 runs (108 atoms): 1,281 to 2,616 s each on 4 vCPUs (AMD EPYC, Intel Xeon).", "r²SCAN relaxation of the glass in our DFT code, 6 runs (108 atoms): 129 to 663 s each on 16 vCPUs (AMD EPYC, Intel Xeon).", "levels of the glass in our DFT code, once with HSE06 and twice with dielectric-dependent PBE0, 6 runs (108 atoms): 391 to 522 s each on 16 vCPUs (AMD EPYC, Intel Xeon).", "melt and quench of the film with PET-MAD, 16 runs (128 atoms): 1,856 to 2,106 s each on 4 vCPUs (AMD EPYC).", "relaxation of the sheet on the film with PET-MAD and D3, 16 runs (164 atoms): 491 to 1,086 s each on 4 vCPUs (AMD EPYC).", "r²SCAN+rVV10 relaxation of the stack in our DFT code, 16 runs (164 atoms): 78 to 210 s each on 16 vCPUs (AMD EPYC, Intel Xeon)."]}